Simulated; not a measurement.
{"formula": "K2Np2S5", "space_group": "Cmce", "property": "relaxed structure and formation energy", "method": {"name": "r²SCAN", "program": "dft", "known_error": "On compounds of Pa to Cm in our tests, with or without rVV10, it missed over 50 measured formation enthalpies by 0.07 to 0.08 eV per atom and 147 volumes by 2.2% on average."}, "notes": ["A learned potential took the relaxation's first steps, and DFT finished it. No distortion of lower symmetry was looked for, except any that an order of spins or orbitals brings, so the crystal may be unstable against one.", "The values with spin–orbit coupling rest on a further run, with no atom moved and the spins started along c. All the others leave it out. With Pa to Cm we haven't tested the coupling's effect on the formation energy against measurement, and it can differ much between functionals and between programs.", "The hull is built from a list of measured and predicted phases of these elements, in the same method. Most of those were relaxed by a learned potential and then loosely by DFT, which in a few left the potential's cell as it was.", "In our tests the cohesive energies of Th to Cm missed by up to 1 eV per atom.", "A label such as S1 counts that element's sites, in the structure's order.", "The formation energy is relative to bcc K, α-Np and orthorhombic S₈.", "Our list of phases has no other structure of this formula, so none was compared.", "A partly filled 5f shell has several states in r²SCAN, and a calculation can end in one that is up to 0.1 eV per atom above the lowest, with another gap and another ranking of the magnetic orders.", "The moments on neptunium are the spins alone, without the orbital moment, which opposes the spin and is usually as large or larger. The real moments on neptunium, and their order, may be quite different, or they may vanish.", "Neptunium has no stable isotope, so this crystal is radioactive.", "r²SCAN can give a metal moments that are too large, or that the real one lacks, and can choose the wrong order."], "caution": "Some of these results are doubtful; see the notes after them.", "structure": {"cell": {"a": 15.252, "b": 7.669, "c": 7.675}, "sites": [["K", "8d", 0.2058, 0, 0], ["Np", "8f", 0, 0.1619, 0.3383], ["S", "4a", 0, 0, 0], ["S", "16g", 0.1111, 0.1445, 0.6442]], "relaxed_in": "r²SCAN", "before_relaxation": {"source": "a calculated one from the Open Quantum Materials Database", "space_group": "Cmce", "cell": {"a": 15.443, "b": 7.536, "c": 7.544}, "sites": [["K", "8d", 0.2059, 0, 0], ["Np", "8f", 0, 0.1632, 0.3369], ["S", "4a", 0, 0, 0], ["S", "16g", 0.1105, 0.1448, 0.6447]]}}, "values": {"formation_energy_eV_per_atom": -1.765, "energy_above_hull_meV_per_atom": 62, "cohesive_energy_eV_per_atom": 4.56, "band_gap_eV": 0.0, "states_at_fermi_level_per_eV_per_atom": 0.03, "unenhanced_sommerfeld_coefficient_mJ_per_K2_per_mol_of_atoms": 0.08, "density_g_per_cm3": 5.27, "volume_Å3_per_atom": 24.94, "magnetic_order": "ferromagnetic", "kind_of_order_is_decided_in_this_method": false, "net_moment_μB_per_formula_unit": 6.0, "formation_energy_with_spin_orbit_eV_per_atom": -1.758, "band_gap_with_spin_orbit_eV": 0.0, "states_at_fermi_level_with_spin_orbit_per_eV_per_atom": 0.04, "dimensions_of_bonding": 3, "is_polar": false, "nearest_neighbours_Å": {"Np–S": 2.7, "K–S": 3.14}, "neighbours": {"K": "7 S (1 at 3.14, 2 at 3.20 and 4 at 3.28 Å)", "Np": "8 S at 2.70 to 2.90 Å and 1 Np at 3.51 Å", "S1": "4 Np (2 at 2.87 and 2 at 2.88 Å) and 2 K at 3.14 Å", "S2": "3 Np (1 at 2.70 and 2 at 2.90 Å) and 3 K (1 at 3.20 and 2 at 3.28 Å)"}, "lowest_mixture_of_other_formulas": [{"formula": "K2NpS3", "space_group": "C2/m", "share_of_atoms": 0.611, "formation_energy_eV_per_atom": -1.793, "structure_is_from": "Alexandria"}, {"formula": "Np3S5", "space_group": "Pnma", "share_of_atoms": 0.222, "formation_energy_eV_per_atom": -2.105, "structure_is_from": "the Materials Project"}, {"formula": "KNp2S6", "space_group": "Immm", "share_of_atoms": 0.167, "formation_energy_eV_per_atom": -1.582, "structure_is_by_analogy": true}], "energy_above_that_mixture_meV_per_atom": 62}, "notes_on_the_results": {"notes": ["The states at the Fermi level are averaged over about 0.1 eV. Its bands overlap so little that this average may be what gives it most of them, so they and the Sommerfeld coefficient are only rough.", "Through its 8 S, Np shares faces with 5 Np, and corners with 2 Np. That count leaves out K.", "The relaxed crystal is itself among the listed phases, one from OQMD.", "The magnetic order is undecided, since the lowest states are too close to rank with confidence.", "Any gap is under 0.05 eV, as the valence and conduction bands touch or nearly do. They are at most 0.01 eV apart. r²SCAN puts the filled 5f levels of neptunium too high and the empty ones too low, which can close a gap, and then makes its magnetic order unreliable.", "With spin–orbit coupling it has no gap, as the valence and conduction bands, of both spins together, touch. Without it there is none, as they touch.", "Its bands, in r²SCAN, touch or overlap only slightly, and that functional can close a real gap."]}, "run_times": {"relaxation_and_ground_state": ["The learned potential PET-OMat, first guess at the structure, which DFT may not use (18 atoms): 10 s on 4 vCPUs (Intel Xeon).", "r²SCAN single point, 2 runs (18 atoms): 65 s (90 k-points, light settings) and 80 s (3×3×3 k-mesh, spin-polarised) on 4 vCPUs (Intel Xeon).", "r²SCAN single point, 17 runs: from 32 s (18 atoms, 96 k-points, spin-polarised, light settings) to 4.3 min (36 atoms, 72 k-points, spin-polarised, light settings) on 16 vCPUs (Intel Xeon), summing to 30 min.", "r²SCAN single point (72 atoms, 64 k-points, spin-polarised, light settings): 8.1 min on 32 vCPUs (Intel Xeon).", "r²SCAN relaxation (18 atoms, 90 k-points, spin-polarised, 6 steps): 2.9 min on 16 vCPUs (Intel Xeon).", "r²SCAN single point with band energies, 3 runs (18 atoms, 200 k-points, spin-polarised): from 65 s (bands at 8 k-points) to 96 s (bands at 122 k-points) on 16 vCPUs (Intel Xeon), summing to 3.9 min.", "r²SCAN single point with density of states (18 atoms, 48 k-points, 384-point k-mesh for the density of states, spin-polarised): 67 s on 16 vCPUs (Intel Xeon).", "r²SCAN+SOC single point with density of states (18 atoms, 48 k-points, 384-point k-mesh for the density of states): 9.6 min on 16 vCPUs (Intel Xeon).", "r²SCAN+SOC single point with band energies (18 atoms, 48 k-points, bands at 13 k-points): 5.6 min on 16 vCPUs (Intel Xeon).", "Together these used 19 vCPU-hours."]}}